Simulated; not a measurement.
{"formula": "CuC3N3H4Cl", "space_group": "P-1", "property": "electronic permittivity and Born charges", "method": {"name": "HSE06 perturbation theory, with the ions held, on the structure from r²SCAN+rVV10", "program": "dft", "known_error": "In our tests of HSE06 on 19 crystals without moments, the electronic permittivity was typically 2% from the measured one, and at worst 35% too low, but no tested crystal was molecular or hydrogen-bonded."}, "notes": ["The indices and the reflectance, at normal incidence, hold well below the gap and above the vibrations, and the polarisability is by Clausius and Mossotti's relation. A single permittivity is a mean over directions, and the single index and the reflectance follow from the mean electronic permittivity. The principal indices are listed lowest first, and the birefringence is their spread.", "Tensors have x along a and y in the plane of a and b, and a Born tensor is that of the atom at its site's listed position, with a row for each direction of the field. An element's sites are numbered in the structure's order.", "The structure's stability wasn't tested in HSE06.", "The remaining notes are on the crystal's structure and ground state.", "r²SCAN binds monovalent Cu in halides too weakly against divalent Cu and the metal, by 0.3 to 0.5 eV for each Cu atom in our tests against measurement. So it makes the real CuCl, CuBr and CuI unstable, and halides with less Cu too stable.", "r²SCAN+rVV10 puts Cu's and Ag's filled d levels too high, so such a compound's gap is typically 0.6 to 1.1 eV too narrow, and can close."], "structure": {"cell": {"a": 6.503, "b": 6.576, "c": 6.653, "alpha": 81.19, "beta": 66.52, "gamma": 87.49}, "sites": [["Cu", "2i", 0.0062, 0.2683, 0.4738], ["C", "2i", 0.2579, 0.8032, 0.7881], ["C", "2i", 0.3009, 0.1343, 0.7116], ["C", "2i", 0.456, 0.0472, 0.1063], ["N", "2i", 0.1222, 0.8714, 0.6906], ["N", "2i", 0.1487, 0.0843, 0.6436], ["N", "2i", 0.3739, 0.9626, 0.8023], ["H", "2i", 0.28, 0.6453, 0.8477], ["H", "2i", 0.3065, 0.9628, 0.2288], ["H", "2i", 0.3665, 0.2874, 0.6928], ["H", "2i", 0.4163, 0.2088, 0.077], ["Cl", "2i", 0.2804, 0.533, 0.2952]], "relaxed_in": "r²SCAN+rVV10", "starting_structure": "a measured one from the Crystallography Open Database"}, "values": {"electronic_permittivity": 3.02, "refractive_index": 1.74, "principal_refractive_indices": [1.594, 1.759, 1.851], "birefringence": 0.257, "reflectance_below_the_gap": 0.073, "electronic_polarisability_Å3_per_formula_unit": 12.4, "electronic_permittivity_tensor": [[3.3, 0.09, 0.29], [0.09, 3.1, -0.05], [0.29, -0.05, 2.67]], "born_charges_e": [{"site": "Cu", "mean": 0.75, "tensor": [[0.68, 0.05, -0.28], [-0.01, 1.02, 0.08], [-0.27, 0.04, 0.57]]}, {"site": "C1", "mean": 0.34, "tensor": [[0.57, 0.43, 0.06], [0.22, 0.33, -0.01], [0.2, 0.19, 0.1]]}, {"site": "C2", "mean": 0.29, "tensor": [[0.39, -0.4, 0.2], [-0.2, 0.2, -0.1], [0.11, -0.26, 0.28]]}, {"site": "C3", "mean": 0.35, "tensor": [[0.66, 0.03, 0.32], [0.09, 0, 0.07], [0.37, 0.02, 0.4]]}, {"site": "N1", "mean": -0.31, "tensor": [[-0.39, 0.07, 0.06], [0.22, -0.23, 0.09], [0.01, 0.11, -0.31]]}, {"site": "N2", "mean": -0.35, "tensor": [[-0.41, -0.11, -0.03], [-0.19, -0.31, -0.14], [0.01, -0.08, -0.32]]}, {"site": "N3", "mean": -0.63, "tensor": [[-0.99, -0.05, -0.36], [-0.11, -0.49, 0.04], [-0.42, -0.05, -0.4]]}, {"site": "H1", "mean": 0.23, "tensor": [[0.21, -0.08, -0.03], [-0.05, 0.2, 0], [-0.02, 0, 0.29]]}, {"site": "H2", "mean": 0.08, "tensor": [[0.04, -0.01, -0.05], [0, 0.19, -0.02], [-0.11, 0, 0.02]]}, {"site": "H3", "mean": 0.26, "tensor": [[0.31, 0.12, 0], [0.08, 0.27, 0], [-0.03, -0.03, 0.19]]}, {"site": "H4", "mean": 0.11, "tensor": [[0.03, 0.01, -0.13], [-0.05, 0.15, 0.03], [-0.1, 0.04, 0.16]]}, {"site": "Cl", "mean": -1.13, "tensor": [[-1.08, -0.04, 0.23], [-0.03, -1.33, -0.04], [0.25, 0.01, -0.99]]}]}, "ground_state": {"method": "r²SCAN+rVV10", "program": "dft", "energy_above_hull_meV_per_atom": 238, "magnetic_order": "none"}, "notes_on_the_results": {"notes": ["Light that passes straight through the layers has indices of 1.758 and 1.835, which differ by 0.077.", "The remaining notes are on the crystal's structure and ground state.", "Its volume ends 6% smaller than in the measured structure from which it began. The calculation leaves out thermal and zero-point expansion."]}, "run_times": {"this_property": ["HSE06 single point (24 atoms, 3×3×3 k-mesh): 13 s on 16 vCPUs (AMD EPYC).", "HSE06 DFPT permittivity and Born charges with their ground state (24 atoms, 3×3×3 k-mesh, further k-points of its own for the field's response): 68 s on 16 vCPUs (AMD EPYC).", "Together these used 22 vCPU-minutes."]}}